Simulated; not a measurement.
{"formula": "SnSb2F8", "space_group": "C2/m", "property": "band gap", "method": {"name": "HSE06, without phonons or spin–orbit coupling, but for the values that name the coupling", "program": "dft"}, "notes": ["The change that spin–orbit coupling makes to the gap is from HSE06 made self-consistent with it.", "Coordinates of k are in the reciprocal axes of the conventional cell."], "structure": {"cell": {"a": 10.718, "b": 7.467, "c": 4.637, "beta": 103.31}, "sites": [["Sn", "2a", 0, 0, 0], ["Sb", "4i", 0.3069, 0, 0.5377], ["F", "4i", 0.1239, 0, 0.657], ["F", "4i", 0.4077, 0, 0.222], ["F", "8j", 0.1968, 0.1746, 0.2509]], "relaxed_in": "r²SCAN+rVV10", "starting_structure": "a calculated one from the Alexandria database"}, "values": {"band_gap_eV": 4.43, "gap_type": "direct", "valence_top_at": "zone-boundary point k = (0, 0, 0.5)", "conduction_bottom_at": "zone-boundary point k = (0, 0, 0.5)", "least_direct_gap_eV": 4.43, "band_gap_with_spin_orbit_eV": 4.38, "least_direct_gap_with_spin_orbit_eV": 4.38}, "ground_state": {"method": "r²SCAN+rVV10", "program": "dft", "energy_above_hull_meV_per_atom": 120, "band_gap_eV": 3.52, "band_gap_with_spin_orbit_eV": 3.48, "magnetic_order": "none"}, "notes_on_the_results": {"on_the_method": {"known_error": "In our tests on ten ionic halides to which it gave 4 to 6 eV, HSE06 was 1.1 to 2.6 eV narrower than the measured band gap."}}, "run_times": {"this_property": ["HSE06 single point with band energies (11 atoms, 36 k-points, bands at 4 k-points): 11 s on 16 vCPUs (AMD EPYC).", "HSE06 single point (11 atoms, 30 k-points): 8 s on 16 vCPUs (AMD EPYC).", "HSE06+SOC single point (11 atoms, 30 k-points): 42 s on 16 vCPUs (AMD EPYC).", "Together these used 16 vCPU-minutes."]}}